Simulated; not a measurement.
{"material": "amorphous SiO₂/largely crystalline HfO₂ with an oxide layer of 50% Li and 50% Sc", "family": "dipole layers between amorphous silica and largely crystalline hafnia", "design": {"dopant": "Sc", "codopant": "Li", "share": 50}, "added_cations_1e14_per_cm2": {"Li": 3.63, "Sc": 3.63}, "method": "Learned potentials made this structure. NEP89 quenched the two films, and PET-MAD relaxed them, and then, with every mass set to 25 u, melted the middle of the stack at 5000 K, held it at 3200 K for 4.5 ps, cooled it to 1400 K in 9 ps and then to 100 K, and relaxed it. r²SCAN at 500 eV (PAW, Γ point, dipole correction) then relaxed it for up to 12 steps, towards 0.12 eV/Å. Atoms tagged 0 stayed where the potentials put them, and those tagged 2 moved as one body. The undoped stacks' and crystalline oxides' values were calculated beforehand in the DFT code, with the same PAW files. A threshold shift is the vacuum step of a blank, which is the same stack with a layer of HfO₂, less this stack's.", "check_against_measurements": "This method missed its check: for six elements, differences between mean shifts were 0.32 V off, where 0.25 was allowed and predicting no change gives 0.44. That supports a large change's direction, and not its size. The other quantities are unchecked. No measured shift was compared for Li. Measured with Sc alone, in other stacks: −0.05 V for a whole film of its oxide, with fixed charge taken out (Adachi et al., ECS Transactions 11(4), 157, 2007).", "limits": "There is no silicon channel, gate metal or fixed charge, and the layer was put at the interface by hand. The potentials have no explicit long-range electrostatics. PET-MAD's energies favour large dipoles more than r²SCAN's do, so it probably exaggerates differences between layers. The slab's free faces can set its gap. The melt's height is fixed by an assumed volume for each oxide, which the added thickness mostly repeats.", "note": "This is one small glass. Its step scatters from glass to glass by 0.6 to 1.2 V, depending on the layer, so only the mean of many is a prediction. A state's shares are as the DFT code divides it among the atoms, and another division would give other shares.", "zero_of_the_shifts": "The blank only adds HfO₂ to HfO₂, which should shift nothing, yet its vacuum step lies 0.26 ± 0.05 V from that of the stack with no layer, for an unknown cause. So the zero of these shifts is unsure by about that much, and those from the blank were mostly more negative than the measured ones.", "threshold_shift_of_all_cells_V": {"mean": -0.654, "standard_error": 0.082, "cells": 128, "mean_from_the_stack_with_no_layer": -0.389}, "r2SCAN": {"vacuum_step_hafnia_less_silica_eV": -0.793, "slab_gap_eV": 3.883, "highest_filled_state_shares": {"O": 0.94, "Si": 0.01, "Hf": 0.04, "Li": 0.01, "Sc": 0.01}, "lowest_empty_state_shares": {"O": 0.39, "Si": 0.0, "Hf": 0.54, "Li": 0.0, "Sc": 0.07}, "threshold_shift_V": -0.576, "largest_force_left_eV_per_angstrom": 0.083, "dopants": {"Li": {"effective_coordination_number": 3.41, "oxygen_bond_angstrom": 1.993, "share_of_its_oxygens_on_Si": 0.71, "share_of_its_oxygens_on_Hf": 0.64}, "Sc": {"effective_coordination_number": 5.71, "oxygen_bond_angstrom": 2.126, "share_of_its_oxygens_on_Si": 0.35, "share_of_its_oxygens_on_Hf": 0.85}}, "Si_O_Si_bridges": 40, "oxygens_on_one_Si": 16, "O_O_bonds": 0}, "structure_from_the_learned_potentials": {"cell_angstrom": [10.5, 10.5, 28.0], "elements": "O O Si O O O O Si Si O O Si O O O Si O O Si Si Si O O Si O O O Si O O Si Si O O O O O Si Si O O O Si Si O O Si O O Si O O O O O O O O O Si O Si Si O O O O Si Si O O Si Hf O O O Hf Hf O O O Hf O Hf O Hf Hf O O Hf Hf O O O O Hf O O O O Hf Hf O Hf Hf O O O O O O O O O Hf Hf Hf Hf O O O O O Hf O O Hf O O O O Hf O O O Hf Hf O O O Hf O O O O O O Li O Li Sc Li Sc Sc Sc Li O O O O", "tags": "1000101110101100011011011111001100111011010100010001010111100101000010001122121211112122222221222112121221121122111212221221111111121222112212211111111111111111", "positions_angstrom": [[0.024, 2.238, 11.888], [0.514, 7.755, 8.165], [7.578, 5.099, 6.203], [5.448, 2.96, 7.557], [0.378, 10.392, 12.726], [6.96, 9.418, 5.986], [8.53, 5.718, 12.112], [8.983, 2.587, 11.546], [2.994, 0.299, 9.766], [1.35, 4.02, 5.619], [3.625, 9.03, 13.345], [0.034, 3.964, 6.603], [1.898, 1.032, 10.706], [4.595, 7.471, 11.265], [3.249, 5.728, 5.849], [6.077, 6.374, 8.457], [7.47, 6.648, 5.629], [9.724, 6.32, 9.785], [1.211, 1.166, 12.165], [3.808, 7.034, 6.613], [4.403, 4.052, 11.47], [8.232, 2.856, 12.962], [5.039, 7.69, 5.784], [7.15, 0.431, 14.711], [0.577, 5.435, 11.816], [10.134, 7.486, 16.709], [7.929, 1.565, 10.731], [3.894, 5.448, 15.222], [6.71, 7.757, 7.89], [0.316, 5.029, 7.795], [7.995, 0.383, 9.515], [3.528, 8.552, 11.834], [4.504, 6.445, 7.987], [2.979, 3.756, 7.69], [7.509, 5.233, 14.495], [3.768, 9.833, 10.822], [9.189, 3.862, 10.55], [4.164, 3.02, 8.514], [9.644, 5.314, 11.085], [7.422, 1.757, 15.662], [4.05, 3.232, 5.366], [1.899, 5.994, 9.647], [5.555, 2.891, 5.951], [7.906, 6.386, 13.446], [9.461, 0.794, 8.797], [3.743, 1.508, 8.923], [9.966, 0.881, 7.268], [6.535, 6.465, 10.006], [0.534, 10.145, 6.955], [2.902, 4.169, 6.099], [2.411, 9.718, 8.694], [4.52, 3.838, 9.857], [6.595, 4.036, 5.439], [5.618, 5.018, 11.908], [0.008, 2.388, 6.991], [8.13, 9.507, 10.287], [4.702, 6.78, 14.83], [3.065, 4.92, 11.77], [2.172, 7.588, 11.694], [0.559, 6.25, 8.806], [9.084, 4.483, 6.037], [5.868, 6.561, 11.52], [1.488, 8.949, 7.609], [4.592, 2.658, 12.255], [8.576, 0.774, 6.457], [6.12, 1.372, 5.776], [6.996, 5.216, 7.738], [7.029, 0.372, 6.712], [1.993, 6.021, 11.288], [2.605, 8.134, 6.723], [6.599, 0.377, 8.336], [6.583, 7.89, 6.266], [0.127, 0.306, 14.732], [1.258, 9.164, 15.128], [6.162, 5.628, 22.626], [1.243, 0.38, 20.82], [3.43, 3.965, 18.305], [2.354, 9.127, 21.102], [7.736, 1.969, 18.88], [9.02, 3.878, 20.621], [4.421, 1.758, 16.294], [9.129, 3.804, 18.525], [7.601, 7.39, 16.94], [6.294, 2.137, 17.361], [3.72, 2.13, 22.59], [3.47, 0.418, 17.997], [10.268, 0.376, 22.207], [3.773, 0.381, 20.626], [8.968, 2.13, 22.581], [2.357, 2.13, 21.11], [7.604, 5.627, 21.098], [8.967, 5.632, 22.577], [6.164, 9.123, 22.626], [2.859, 2.117, 18.919], [0.911, 2.128, 22.634], [5.019, 0.374, 22.211], [3.77, 3.877, 20.626], [10.08, 4.845, 15.301], [8.574, 10.415, 14.058], [6.489, 3.875, 20.819], [3.524, 7.415, 18.426], [5.017, 7.375, 22.204], [9.613, 10.191, 16.545], [5.018, 3.876, 22.212], [7.606, 2.127, 21.104], [7.846, 3.874, 16.916], [2.689, 5.666, 19.049], [1.24, 3.878, 20.82], [7.76, 5.614, 18.967], [4.257, 5.354, 16.853], [9.018, 7.376, 20.615], [6.49, 0.376, 20.816], [5.492, 7.211, 18.294], [2.142, 7.355, 16.999], [4.094, 2.046, 14.198], [10.265, 3.878, 22.209], [0.92, 5.66, 16.425], [2.354, 5.629, 21.104], [0.91, 5.63, 22.628], [9.022, 0.381, 20.619], [4.171, 3.972, 14.591], [3.768, 7.375, 20.62], [6.163, 2.124, 22.63], [6.164, 8.948, 17.458], [5.62, 0.352, 18.101], [5.491, 3.731, 18.174], [9.289, 0.32, 18.528], [10.24, 5.473, 18.27], [10.213, 2.127, 18.331], [2.224, 1.529, 13.443], [1.824, 0.473, 16.919], [10.265, 7.377, 22.201], [7.73, 9.221, 18.851], [1.237, 7.378, 20.809], [3.72, 9.126, 22.576], [7.604, 9.126, 21.096], [8.693, 3.527, 14.927], [2.637, 9.198, 18.94], [6.488, 7.377, 20.809], [0.912, 9.124, 22.626], [9.104, 7.289, 18.459], [8.969, 9.128, 22.572], [3.718, 5.63, 22.582], [1.877, 3.995, 17.029], [8.91, 7.528, 13.949], [6.707, 7.238, 12.703], [6.846, 9.632, 15.682], [6.45, 1.953, 12.266], [2.349, 5.938, 14.937], [8.167, 7.824, 9.585], [3.162, 8.136, 15.037], [9.056, 9.596, 12.164], [1.032, 9.067, 17.171], [8.725, 8.474, 15.573], [6.411, 5.566, 17.379], [1.026, 2.275, 16.918], [4.167, 9.016, 16.87], [10.29, 9.082, 18.825], [5.875, 0.918, 13.824], [10.233, 2.168, 15.199]]}, "structure_after_r2SCAN": {"cell_angstrom": [10.5, 10.5, 28.0], "elements": "O O Si O O O O Si Si O O Si O O O Si O O Si Si Si O O Si O O O Si O O Si Si O O O O O Si Si O O O Si Si O O Si O O Si O O O O O O O O O Si O Si Si O O O O Si Si O O Si Hf O O O Hf Hf O O O Hf O Hf O Hf Hf O O Hf Hf O O O O Hf O O O O Hf Hf O Hf Hf O O O O O O O O O Hf Hf Hf Hf O O O O O Hf O O Hf O O O O Hf O O O Hf Hf O O O Hf O O O O O O Li O Li Sc Li Sc Sc Sc Li O O O O", "tags": "1000101110101100011011011111001100111011010100010001010111100101000010001122121211112122222221222112121221121122111212221221111111121222112212211111111111111111", "positions_angstrom": [[-0.181, 2.197, 11.804], [0.514, 7.755, 8.165], [7.578, 5.099, 6.203], [5.448, 2.96, 7.557], [0.223, 10.313, 12.536], [6.96, 9.418, 5.986], [8.328, 5.622, 11.968], [8.812, 2.59, 11.398], [2.924, 0.34, 9.744], [1.35, 4.02, 5.619], [3.493, 9.163, 13.331], [0.034, 3.964, 6.603], [1.737, 1.084, 10.556], [4.493, 7.558, 11.212], [3.249, 5.728, 5.849], [6.077, 6.374, 8.457], [7.47, 6.648, 5.629], [9.674, 6.324, 9.726], [1.001, 1.114, 11.996], [3.808, 7.034, 6.613], [4.276, 4.071, 11.414], [7.979, 2.862, 12.757], [5.039, 7.69, 5.784], [6.943, 0.33, 14.43], [0.421, 5.449, 11.797], [9.816, 7.394, 16.488], [7.783, 1.57, 10.588], [3.558, 5.313, 14.927], [6.71, 7.757, 7.89], [0.316, 5.029, 7.795], [7.973, 0.355, 9.463], [3.428, 8.604, 11.844], [4.504, 6.445, 7.987], [2.979, 3.756, 7.69], [7.241, 5.209, 14.359], [3.632, 9.91, 10.863], [9.117, 3.849, 10.405], [4.164, 3.02, 8.514], [9.524, 5.297, 11.0], [7.141, 1.631, 15.426], [4.05, 3.232, 5.366], [1.859, 6.042, 9.703], [5.555, 2.891, 5.951], [7.766, 6.316, 13.321], [9.461, 0.794, 8.797], [3.743, 1.508, 8.923], [9.966, 0.881, 7.268], [6.455, 6.47, 10.012], [0.534, 10.145, 6.955], [2.902, 4.169, 6.099], [2.411, 9.718, 8.694], [4.484, 3.917, 9.806], [6.595, 4.036, 5.439], [5.436, 5.07, 11.902], [0.008, 2.388, 6.991], [8.121, 9.485, 10.236], [4.336, 6.642, 14.467], [2.902, 4.852, 11.757], [2.108, 7.557, 11.83], [0.559, 6.25, 8.806], [9.084, 4.483, 6.037], [5.726, 6.599, 11.493], [1.488, 8.949, 7.609], [4.436, 2.61, 12.06], [8.576, 0.774, 6.457], [6.12, 1.372, 5.776], [6.996, 5.216, 7.738], [7.029, 0.372, 6.712], [1.87, 6.014, 11.348], [2.605, 8.134, 6.723], [6.599, 0.377, 8.336], [6.583, 7.89, 6.266], [0.044, 0.27, 14.587], [0.878, 8.932, 14.866], [5.758, 5.533, 22.308], [0.839, 0.285, 20.502], [3.078, 3.872, 18.016], [1.95, 9.032, 20.784], [7.36, 1.874, 18.586], [8.616, 3.783, 20.304], [4.11, 1.57, 15.974], [8.774, 3.703, 18.242], [7.283, 7.309, 16.61], [5.966, 2.022, 17.075], [3.316, 2.035, 22.272], [3.13, 0.33, 17.548], [9.864, 0.281, 21.889], [3.369, 0.285, 20.308], [8.565, 2.034, 22.264], [1.953, 2.034, 20.793], [7.2, 5.532, 20.78], [8.563, 5.537, 22.26], [5.76, 9.028, 22.309], [2.507, 1.989, 18.544], [0.507, 2.033, 22.316], [4.615, 0.279, 21.893], [3.367, 3.782, 20.309], [9.786, 4.768, 14.997], [8.386, 10.329, 13.835], [6.086, 3.78, 20.501], [3.192, 7.314, 18.122], [4.613, 7.28, 21.886], [9.368, 10.113, 16.301], [4.614, 3.781, 21.894], [7.202, 2.032, 20.786], [7.502, 3.77, 16.641], [2.319, 5.58, 18.736], [0.836, 3.783, 20.503], [7.372, 5.519, 18.644], [3.892, 5.299, 16.567], [8.614, 7.281, 20.297], [6.086, 0.281, 20.499], [5.157, 7.12, 17.959], [1.82, 7.243, 16.694], [3.883, 1.894, 13.933], [9.861, 3.782, 21.892], [0.592, 5.565, 16.155], [1.95, 5.534, 20.786], [0.506, 5.535, 22.31], [8.618, 0.286, 20.301], [3.917, 3.819, 14.391], [3.364, 7.28, 20.302], [5.759, 2.029, 22.312], [5.826, 8.849, 17.113], [5.254, 0.232, 17.79], [5.125, 3.618, 17.818], [8.927, 0.216, 18.243], [9.868, 5.359, 17.989], [9.856, 2.024, 18.078], [1.982, 1.458, 13.298], [1.481, 0.396, 16.398], [9.861, 7.282, 21.884], [7.362, 9.117, 18.53], [0.833, 7.283, 20.492], [3.316, 9.03, 22.259], [7.2, 9.031, 20.778], [8.406, 3.437, 14.713], [2.262, 9.126, 18.569], [6.084, 7.282, 20.491], [0.508, 9.029, 22.309], [8.716, 7.187, 18.163], [8.565, 9.033, 22.254], [3.315, 5.535, 22.264], [1.53, 3.894, 16.752], [8.863, 7.398, 13.76], [6.607, 7.269, 12.641], [6.589, 9.534, 15.379], [6.264, 1.87, 12.012], [2.006, 5.768, 14.648], [8.138, 7.794, 9.585], [2.785, 7.989, 14.775], [8.961, 9.493, 12.081], [0.685, 8.93, 16.938], [8.501, 8.448, 15.289], [6.086, 5.48, 17.009], [0.67, 2.214, 16.664], [3.822, 8.907, 16.534], [9.93, 8.994, 18.576], [5.696, 0.82, 13.515], [9.918, 2.1, 15.036]]}, "run_times": ["melt and quench of 2 cells with the learned potential PET-MAD, 64 runs (160 atoms): 2,253 to 5,041 s each on 4 vCPUs (AMD EPYC, Intel Xeon).", "r²SCAN relaxation, 128 runs (160 atoms): 98 to 742 s each on 16 vCPUs (AMD EPYC, Intel Xeon).", "HSE06 single point, 4 runs (160 atoms): 437 to 565 s each on 16 vCPUs (AMD EPYC)."]}